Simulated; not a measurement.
{"formula": "ZnIrF6", "space_group": "P-31c", "property": "orbital make-up of the electronic states", "method": {"name": "r²SCAN, with Löwdin's projections of the states", "program": "our DFT code", "known_error": "In our tests on 61 crystals, our DFT code and VASP agreed within 0.05 eV on a centre and 1 point on a share nine times in ten, but another choice of orbitals often changes a share by 10 to 60% of itself, and typically moves a centre by 0.1 eV, or by 0.3 for an early metal's d and 0.7 for a metal's p."}, "notes": ["Our DFT code projects the states on free atoms' orbitals, made orthogonal by Löwdin's method, and our own script averages over energy, so counts and shares are approximate.", "A shell's centre is the mean energy of the middle 80% of its filled states, over all its element's atoms, and its marks are the means around their 10% and 90% points. Its count includes its share of the bonds, so a formally empty shell has one too.", "What a shell has below the lowest energy that is counted, as in the 2s bands of N, O and F, is left out, so its count can be short.", "In our tests against measurement (in arXiv:1505.05245 and arXiv:2007.11150), r²SCAN put the d states of Zn and Cd 1.6 to 3.2 eV too high.", "Energies are from the valence-band top, and states are counted down to −12 eV, or −17 for Zn 3d. A shell may have gaps between its marks, so its centre is a mean and needn't be a level. Weight in a distant band can pull a mark far out, and the centre too.", "The shares of the highest filled and the lowest empty state are means over any states that are degenerate with them. Those within 0.3 eV can differ, since a flatter band nearby can outweigh that state.", "The rest of the states lies in shells that aren't named, such as most elements' outer s, or in no orbital, as between the atoms. Most metals' empty p shells aren't projected on, so their neighbours' counts and shares take in part of that weight.", "These states are calculated without spin–orbit coupling, which would split Ir 5d.", "The remaining notes are on the crystal's structure and ground state.", "With spin–orbit coupling a gap in r²SCAN is usually too narrow, so it needn't be nearer the real one than the gap without.", "The magnetic orders were compared without spin–orbit coupling, which is strong on Ir, and can change which is lowest.", "r²SCAN can choose the wrong magnetic order, or give one to a crystal that really has none."], "caution": "The crystal's structure or ground state is in some doubt; see the notes after the results.", "structure": {"cell": {"a": 4.929, "c": 9.323}, "sites": [["Zn", "2c", "1/3", "2/3", 0.25], ["Ir", "2b", 0, 0, 0], ["F", "12i", 0.011, 0.3246, 0.1228]], "relaxed_in": "r²SCAN", "starting_structure": "a calculated one from the Alexandria database"}, "values": {"filled_shells": {"Zn 3d": {"electrons_per_atom": 9.9, "centre_eV": -4.76, "lower_mark_eV": -6.6, "upper_mark_eV": -2.9}, "Ir 5d": {"electrons_per_atom": 6.4, "centre_eV": -3.21, "lower_mark_eV": -7.5, "upper_mark_eV": -0.1}, "F 2p": {"electrons_per_atom": 5.6, "centre_eV": -4.74, "lower_mark_eV": -7.2, "upper_mark_eV": -2.7}}, "shares_within_0.3_eV_of_the_valence_band_top_percent": {"Ir 5d": 66, "F 2p": 31, "Zn 3d": 1, "the rest": 1}, "shares_within_0.3_eV_of_the_conduction_band_bottom_percent": {"Ir 5d": 71, "F 2p": 27, "the rest": 1}, "shares_of_the_highest_filled_state_percent": {"Ir 5d": 65, "F 2p": 33, "Zn 3d": 2, "the rest": 1}, "shares_of_the_lowest_empty_state_percent": {"Ir 5d": 73, "F 2p": 25, "the rest": 2}}, "ground_state": {"method": "r²SCAN", "program": "our DFT code", "energy_above_hull_meV_per_atom": 6, "magnetic_order": "antiferromagnetic"}, "notes_on_the_results": {"notes": ["The remaining notes are on the crystal's structure and ground state.", "The crystal lies 6 meV per atom above another structure of this formula, one built by analogy with a form of ZnRhF₆, in space group R-3.", "Without a U, the gap in r²SCAN of a compound with moments on an open d shell can be several times too narrow.", "Spin–orbit coupling takes the ground state's largest spin moment from 0.52 to 0.30 μB."]}, "run_times": {"this_property": ["Our DFT code, r²SCAN single point with density of states (16 atoms, 196 k-points, 1,014-point k-mesh for the density of states, spin-polarised): 45 s on 16 vCPUs (AMD EPYC)."]}}